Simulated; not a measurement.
{"formula": "NaInI4", "space_group": "P2_1/c", "property": "relaxed structure and formation energy", "method": {"name": "r²SCAN+rVV10", "program": "our DFT code"}, "notes": ["The values with spin–orbit coupling rest on a further run, with no atom moved. All the others leave it out. In our tests on six compounds, our DFT code and VASP differed by 0.01 eV per atom on average in the coupling's effect on the formation energy.", "The hull is built from a list of measured and predicted phases of these elements, in the same method. Most of those were relaxed by a learned potential and then loosely by DFT, which in a few left the potential's cell as it was.", "A label such as I1 counts that element's sites, in the structure's order.", "The formation energy is relative to bcc Na, fcc In and solid I₂.", "The gap of a halide in r²SCAN+rVV10 is typically 25 to 35% too narrow, by our tests.", "With spin–orbit coupling a gap in r²SCAN+rVV10 is usually too narrow, so it needn't be nearer the real one than the gap without."], "caution": "Some of these results are doubtful; see the notes after them.", "values": {"formation_energy_eV_per_atom": -0.9, "energy_above_hull_meV_per_atom": 0, "cohesive_energy_eV_per_atom": 2.5, "band_gap_eV": 2.71, "gap_is_direct": true, "least_direct_gap_eV": 2.71, "density_g_per_cm3": 4.36, "volume_Å3_per_atom": 40.96, "magnetic_order": "none", "formation_energy_with_spin_orbit_eV_per_atom": -0.889, "band_gap_with_spin_orbit_eV": 2.45, "least_direct_gap_with_spin_orbit_eV": 2.45, "dimensions_of_bonding": 3, "is_polar": false, "nearest_neighbours_Å": {"In–I": 2.71, "Na–I": 3.12}, "neighbours": {"Na": "6 I at 3.12 to 3.25 Å [NaI₆ octahedron, angles 84 to 99°]", "In": "4 I (1 at 2.71, 1 at 2.72 and 2 at 2.77 Å) [InI₄ tetrahedron, angles 104 to 115°]", "I1": "1 In at 2.77 Å and 2 Na at 3.21 and 3.23 Å", "I2": "1 In at 2.77 Å and 2 Na at 3.25 Å", "I3": "1 In at 2.72 Å and 1 Na at 3.12 Å", "I4": "1 In at 2.71 Å and 1 Na at 3.15 Å"}, "shortest_distances_of_other_pairs_Å": {"Na–In": 3.94}, "lowest_mixture_of_other_formulas": [{"formula": "InI3", "space_group": "C2/m", "share_of_atoms": 0.667, "formation_energy_eV_per_atom": -0.614, "structure_is_by_analogy": true}, {"formula": "NaI", "space_group": "Fm-3m", "share_of_atoms": 0.333, "formation_energy_eV_per_atom": -1.472, "structure_is_from": "the Materials Project"}], "energy_above_that_mixture_meV_per_atom": 0}, "measured": ["Measured at an unlisted temperature: a = 8.521 Å, b = 7.661 Å, c = 15.583 Å and β = 92.65° (Staffel and Meyer, Zeitschrift für anorganische und allgemeine Chemie 574, 107, 1989; COD 1541001). The relaxed volume is 3.3% smaller. In the measured cell, the relaxed fractional coordinates put the farthest atom 0.39 Å from its measured place. One Na atom's nearest In in the measured crystal lies at 3.64 Å, and in the relaxed one those two lie 3.94 Å apart. Either the calculation or the measurement may be at fault, since published coordinates are often much less sure than the cell.", "Measured: volume 42.34 Å³/atom (diffraction)."], "structure": {"cell": {"a": 8.474, "b": 7.546, "c": 15.389, "beta": 92.57}, "sites": [["Na", "4e", 0.1443, -0.001, 0.3718], ["In", "4e", 0.3021, 0.688, 0.0986], ["I", "4e", 0.0556, 0.6498, 0.6803], ["I", "4e", 0.1928, 0.1534, 0.5684], ["I", "4e", 0.3239, 0.6609, 0.4391], ["I", "4e", 0.4319, 0.2041, 0.2971]], "relaxed_in": "r²SCAN+rVV10", "before_relaxation": {"source": "a measured one from the Crystallography Open Database", "space_group": "P2_1/c", "cell": {"a": 8.521, "b": 7.661, "c": 15.583, "beta": 92.65}, "sites": [["Na", "4e", 0.1535, 0.0013, 0.3968], ["In", "4e", 0.2976, 0.6917, 0.0992], ["I", "4e", 0.0555, 0.6494, 0.679], ["I", "4e", 0.194, 0.1431, 0.5715], ["I", "4e", 0.3217, 0.6635, 0.4427], ["I", "4e", 0.4402, 0.2119, 0.2985]]}}, "notes_on_the_results": {"notes": ["DFT reaches this structure both by itself and after a learned potential has taken the relaxation's first steps. No distortion of lower symmetry was looked for, except any that an order of spins or orbitals brings, so the crystal may be unstable against one.", "Through its 6 I, Na shares edges with 1 Na and 2 In, and corners with 2 Na (Na–I–Na 128°) and 2 In. Through its 4 I, In shares edges with 2 Na, and corners with 2 Na.", "Another structure of this formula, one built by analogy with a form of NaAlI₄, in space group Pnma, lies 13 meV per atom above the crystal.", "No moments survive from a start with parallel spins.", "The band gap is direct, at Γ.", "Its band edges weren't searched for again with spin–orbit coupling, so its gap with that may be too wide."], "on_the_method": {"known_error": "On compounds with a large volume per atom in our tests, it missed measured formation enthalpies by 0.06 eV per atom and volumes by 1.7% on average. Its competing phases and elements may have used any of our builds. Put on one zero, their energies agreed within 0.13 meV per atom in nine of ten, but about one magnetic run in fifty ended in another state."}}, "run_times": {"relaxation_and_ground_state": ["Our DFT code, r²SCAN+rVV10 single point, 2 runs (24 atoms, 12 k-points, spin-polarised): 18 to 19 s each on 16 vCPUs (AMD EPYC).", "Our DFT code, r²SCAN+rVV10 single point (24 atoms, 8 k-points): 28 s on 4 vCPUs (AMD EPYC).", "Our DFT code, r²SCAN+rVV10 relaxation, 3 runs (24 atoms): from 15 s (8 k-points, 5 steps) to 25 s (12 k-points, 7 steps) on 16 vCPUs (AMD EPYC), summing to 60 s.", "Our DFT code, r²SCAN+rVV10 single point with band energies, 2 runs (24 atoms, 12 k-points): 15 s (bands at 5 k-points) and 35 s (bands at 43 k-points) on 16 vCPUs (AMD EPYC).", "Our DFT code, r²SCAN+rVV10+SOC single point with band energies (24 atoms, 8 k-points, bands at 11 k-points): 38 s on 16 vCPUs (AMD EPYC).", "Together these used 51 vCPU-minutes."]}}